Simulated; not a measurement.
{"formula": "Sn2BrCl3", "space_group": "C2/m", "property": "electric field gradients and quadrupole couplings", "method": {"name": "r²SCAN+rVV10", "program": "dft", "known_error": "In our tests on 74 crystals, 83 quadrupole couplings of various elements lay typically 10% from the measured ones, and within 25% four times in five, though small ones can be far off."}, "notes": ["The gradients are for atoms at rest. Vzz is the tensor's principal value of largest size. A coupling is the size of eQVzz/h, for the isotope's tabulated quadrupole moment Q (Stone, IAEA, INDC(NDS)-0833, 2021). A site's number counts its element's sites in the structure's order.", "Spin–orbit coupling is left out, which can move the gradients at and beside Sn. In our tests it moved some heavy elements' by next to nothing, and Bi's in Bi₂Se₃ by over half.", "The remaining notes are on the crystal's structure and ground state.", "The gap of a halide in r²SCAN+rVV10 is typically 25 to 35% too narrow, by our tests."], "caution": "The crystal's structure or ground state is in some doubt; see the notes after the results.", "values": {"sites": {"Sn1": {"Vzz_1e21_V_per_m2": -10.4, "asymmetry": 0.28}, "Sn2": {"Vzz_1e21_V_per_m2": -8.36, "asymmetry": 0.29}, "Br": {"Vzz_1e21_V_per_m2": -18.7, "asymmetry": 0.14, "isotope": "79Br", "quadrupole_coupling_size_MHz": 140, "highest_NQR_line_MHz": 70.2}, "Cl1": {"Vzz_1e21_V_per_m2": 8.55, "asymmetry": 0.19, "Vzz_axis": "at 14° to its shortest bond (to Sn)", "isotope": "35Cl", "quadrupole_coupling_size_MHz": 16.9, "highest_NQR_line_MHz": 8.49}, "Cl2": {"Vzz_1e21_V_per_m2": 8.4, "asymmetry": 0.13, "Vzz_axis": "at 13° to its shortest bond (to Sn)", "isotope": "35Cl", "quadrupole_coupling_size_MHz": 16.6, "highest_NQR_line_MHz": 8.32}, "Cl3": {"Vzz_1e21_V_per_m2": -8.47, "asymmetry": 0.51, "Vzz_axis": "along a", "isotope": "35Cl", "quadrupole_coupling_size_MHz": 16.7, "highest_NQR_line_MHz": 8.73}}}, "structure": {"cell": {"a": 16.905, "b": 4.154, "c": 11.73, "beta": 114.01}, "sites": [["Sn", "4i", 0.1288, 0, 0.406], ["Sn", "4i", 0.3722, 0, 0.092], ["Br", "4i", 0.094, 0, 0.7254], ["Cl", "4i", 0.219, 0, 0.0917], ["Cl", "4i", 0.2813, 0, 0.4067], ["Cl", "4i", 0.4042, 0, 0.7605]], "relaxed_in": "r²SCAN+rVV10", "starting_structure": "a calculated one from the Alexandria database"}, "ground_state": {"method": "r²SCAN+rVV10", "program": "dft", "energy_above_hull_meV_per_atom": 56, "magnetic_order": "none"}, "notes_on_the_results": {"notes": ["By Löwdin's projections, Cl1's p orbital along the axis of Vzz holds 1.69 electrons, and the two across it 1.85 each on average; Cl2's p orbital along the axis of Vzz holds 1.69 electrons, and the two across it 1.86 each on average; Cl3's p orbital along the axis of Vzz holds 1.92 electrons, and the two across it 1.76 each on average. These counts move charge from anions to cations, so they compare only between sites with like neighbours, and to about 0.03 electron. In our tests an imbalance of under 0.2 electron followed the gradient poorly.", "The remaining notes are on the crystal's structure and ground state.", "The crystal's relaxation moved far from the starting structure."]}, "run_times": {"this_property": ["r²SCAN+rVV10 single point with electric field gradients (12 atoms, 108 k-points): 11 s on 16 vCPUs (Intel Xeon).", "r²SCAN+rVV10 single point (12 atoms, 108 k-points): 6 s on 16 vCPUs (AMD EPYC).", "Together these used 4.5 vCPU-minutes."]}}